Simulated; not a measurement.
{"formula": "Pt2CuZn", "space_group": "Fm-3m", "property": "orbital make-up of the electronic states", "method": {"name": "r²SCAN, with Löwdin's projections of the states", "program": "our DFT code", "known_error": "In our tests on 61 crystals, our DFT code and VASP agreed within 0.05 eV on a centre and 1 point on a share nine times in ten, but another choice of orbitals often changes a share by 10 to 60% of itself, and typically moves a centre by 0.1 eV, or by 0.3 for an early metal's d and 0.7 for a metal's p."}, "notes": ["Our DFT code projects the states on free atoms' orbitals, made orthogonal by Löwdin's method, and our own script averages over energy, so counts and shares are approximate.", "A shell's centre is the mean energy of the middle 80% of its filled states, over all its element's atoms, and its marks are the means around their 10% and 90% points. Its count includes its share of the bonds, so a formally empty shell has one too.", "In our tests against measurement (in arXiv:1505.05245 and arXiv:2007.11150), r²SCAN put the d states of Zn and Cd 1.6 to 3.2 eV too high.", "Energies are from the Fermi level, and states are counted down to −12 eV, or −17 for Zn 3d. A shell may have gaps between its marks, so its centre is a mean and needn't be a level. Weight in a distant band can pull a mark far out, and the centre too.", "Densities of states are of both spins, and are converged to about 5%, except beside narrow peaks and in dips. Those at the Fermi level are averaged over about 0.1 eV, so beside a steep edge they take in its tail.", "These states are calculated without spin–orbit coupling, which would split Pt 5d."], "caution": "Some of these results are doubtful; see the notes after them.", "structure": {"cell": {"a": 6.029}, "sites": [["Pt", "8c", 0.25, 0.25, 0.25], ["Cu", "4a", 0, 0, 0], ["Zn", "4b", 0.5, 0.5, 0.5]], "relaxed_in": "r²SCAN", "starting_structure": "a calculated one from the Alexandria database"}, "values": {"filled_shells": {"Pt 5d": {"electrons_per_atom": 9.3, "centre_eV": -3.16, "lower_mark_eV": -5.7, "upper_mark_eV": -1.0}, "Cu 3d": {"electrons_per_atom": 9.8, "centre_eV": -2.37, "lower_mark_eV": -4.3, "upper_mark_eV": -1.0}, "Zn 3d": {"electrons_per_atom": 10.0, "centre_eV": -7.22, "lower_mark_eV": -7.5, "upper_mark_eV": -5.8}}, "states_at_the_fermi_level_per_eV_per_atom": 0.16, "mean_states_per_eV_per_atom_in_ranges_from_the_fermi_level": {"−1.5 to 0 eV": 0.92, "−0.3 to 0 eV": 0.18, "0 to 0.3 eV": 0.15, "0 to 1.5 eV": 0.28}, "shares_at_the_fermi_level_percent": {"Pt 5d": 33, "Cu 3d": 20, "Zn 3d": 1, "the rest": 46}, "states_at_the_fermi_level_per_eV_per_atom_of_its_element": {"Pt 5d": 0.1, "Cu 3d": 0.13, "Zn 3d": 0.008}}, "ground_state": {"method": "r²SCAN", "program": "our DFT code", "energy_above_hull_meV_per_atom": 1, "magnetic_order": "none"}, "notes_on_the_results": {"notes": ["Within 1.5 eV of the Fermi level the density of states, per eV and atom and averaged over about 0.1 eV, is highest (1.88) at −0.80 eV. It stays above half of that from −1.28 to −0.63 eV. Within 1.5 eV of the Fermi level it is lowest (0.15) at +0.25 eV.", "The rest of the states lies in shells that aren't named, such as most elements' outer s, or in no orbital, as between the atoms. At the Fermi level it is so large that the named shells are a poor description. Most metals' empty p shells aren't projected on, so their neighbours' counts and shares take in part of that weight."]}, "run_times": {"this_property": ["Our DFT code, r²SCAN single point with density of states (4 atoms, 10×10×10 k-mesh, 19×19×19 k-mesh for the density of states): 11 s on 4 vCPUs (AMD EPYC)."]}}